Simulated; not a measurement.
{"formula": "CaNbSi2O7", "space_group": "C2", "property": "lattice thermal conductivity", "of": {"temperature_K": 600}, "method": {"name": "the phonons' Boltzmann equation with three-phonon, four-phonon and isotope scattering but none by spins, and wave-like tunnelling between branches, on forces from r²SCAN", "program": "The DFT code, phono3py 4.13 and FourPhonon 1.3, with our own scripts for the force constants", "known_error": "In our test of r²SCAN near 300 K on 7 crystals with such strongly damped phonons, it was typically a factor of 1.4 from the measured value, and mostly too low. None of those was a metal or a magnet, or held hydrogen."}, "notes": ["The crystal is taken as perfectly ordered, and any mixing of its elements on one kind of site, as in a solid solution, would usually lower the conductivity, and greatly if their masses differ widely.", "The conductivity is a mean over directions, for the perfect lattice as it is at 0 K, whether or not that survives to this temperature.", "The force constants were fitted to the forces in 142 randomly displaced supercells, with Born charges found by perturbation theory with PBEsol+U, on the crystal as relaxed in that, with a U of 3.5 eV on Nb.", "The forces are those of the ferromagnetic state that was calculated, at 0 K. Heat that the spins carry is left out, and so is their scattering of phonons. That scattering would lower the lattice's part, above all where the spins are disordered. In our test at 300 K, MnF₂, MnO and MnTe, and NiO and Fe₂O₃ with a U, came out at 0.7 to 1.4 times their measured conductivities, but Cr₂O₃ at 3.4 times.", "The strongest bonds set the cubic forces' share, which says little of a loosely held atom.", "The carriers' medians are weighted by the heat that each mode carries, and that of the free path needn't be the product of the other two. These medians follow whichever modes still carry the heat, so more scattering can raise them.", "Branches are counted from the lowest at each wavevector.", "The phonons' mesh has 770 wavevectors, and a listed mode's share of the heat is that of all its equivalent wavevectors together. The modes nearest Γ also stand for the longer waves that the mesh misses, so their shares, and those of the lowest frequencies, depend on the mesh. The four-phonon rates are sampled at random, so the lifetime and share of a mode that is scattered mostly that way can be far off.", "Tunnelling between branches is in the conductivity, and is left out of the shares of the heat and of the medians.", "An element's sites are numbered in the order in which the structure lists them.", "The heat capacity and the diffusivity too are the vibrations' alone.", "Wavevectors q are in the reciprocal axes of the conventional cell.", "The remaining notes are on the crystal's structure and ground state.", "r²SCAN can choose the wrong magnetic order, or give one to a crystal that really has none."], "caution": "Some of these results are doubtful; see the notes after them.", "values": {"conductivity_W_per_m_K": 2.4, "conductivity_by_axis_W_per_m_K": {"a": 2.5, "b": 1.9, "c": 2.6}, "isotopically_pure_conductivity_W_per_m_K": 2.4, "conductivity_in_100_nm_grains_W_per_m_K": 2.1, "conductivity_by_axis_within_one_100_nm_grain_W_per_m_K": {"a": 2.4, "b": 1.7, "c": 2.3}, "frequency_below_which_heat_is_carried_in_100_nm_grains_cm-1": {"50%": 115, "90%": 480}, "percent_of_heat_by_the_lowest_three_branches_in_100_nm_grains": 55, "lattice_thermal_diffusivity_mm2_per_s": 0.78, "isochoric_heat_capacity_MJ_per_m3_K": 3.01, "heat_carriers": {"median_free_path_nm": 3.8, "median_speed_km_per_s": 3.2, "median_lifetime_ps": 1.1, "percent_of_heat_capacity_that_carries_half_the_heat": 1.2}, "frequency_below_which_heat_is_carried_cm-1": {"50%": 92, "90%": 463}, "percent_of_heat_by_frequency_cm-1": {"0 to 100": 53, "100 to 200": 18, "200 to 300": 10, "300 to 400": 6, "400 to 500": 5, "500 to 600": 2, "600 to 700": 1, "700 to 800": 0, "800 to 900": 2, "over 900": 3}, "percent_of_heat_by_branch": {"1": 24, "2": 19, "3": 17, "4": 5, "5": 3, "6": 1, "7 to 33": 31}, "modes_that_carry_the_most_heat": [{"branch": 3, "at": "q = (0, 0, 1/11)", "equivalent_wavevectors": 2, "frequency_cm-1": 48, "speed_km_per_s": 7.2, "lifetime_ps": 10, "percent_of_heat": 4.1}, {"branch": 3, "at": "q = (0, 1/5, 0)", "equivalent_wavevectors": 2, "frequency_cm-1": 54, "speed_km_per_s": 6.8, "lifetime_ps": 8.4, "percent_of_heat": 3.9}, {"branch": 1, "at": "q = (0, 1/5, 1/11)", "equivalent_wavevectors": 4, "frequency_cm-1": 29, "speed_km_per_s": 3.2, "lifetime_ps": 14, "percent_of_heat": 2.3}, {"branch": 1, "at": "q = (1/7, 1/5, 0)", "equivalent_wavevectors": 4, "frequency_cm-1": 37, "speed_km_per_s": 3.9, "lifetime_ps": 9.1, "percent_of_heat": 2.2}, {"branch": 2, "at": "q = (1/7, 0, −1/11)", "equivalent_wavevectors": 2, "frequency_cm-1": 36, "speed_km_per_s": 4.0, "lifetime_ps": 16, "percent_of_heat": 2.2}, {"branch": 2, "at": "q = (0, 1/5, 1/11)", "equivalent_wavevectors": 4, "frequency_cm-1": 43, "speed_km_per_s": 4.6, "lifetime_ps": 4.7, "percent_of_heat": 1.6}, {"branch": 1, "at": "q = (1/7, 0, 0)", "equivalent_wavevectors": 2, "frequency_cm-1": 32, "speed_km_per_s": 4.7, "lifetime_ps": 7.6, "percent_of_heat": 1.5}, {"branch": 3, "at": "q = (1/7, 0, 0)", "equivalent_wavevectors": 2, "frequency_cm-1": 62, "speed_km_per_s": 8.5, "lifetime_ps": 2.2, "percent_of_heat": 1.4}], "heat_capacity_weighted_anharmonic_linewidth_percent_of_frequency": 5.0, "cubic_forces_at_classical_thermal_displacements_percent_of_harmonic": 20, "four_phonon_percent_of_heat_carrying_phonons_scattering": 22, "tunnelling_percent_of_conductivity": 30}, "structure": {"cell": {"a": 6.786, "b": 8.62, "c": 4.635, "beta": 100.37}, "sites": [["Ca", "2a", 0, 0, 0], ["Nb", "2a", 0, 0.6116, 0], ["Si", "4c", 0.2139, 0.2865, 0.4191], ["O", "2b", 0, 0.2257, 0.5], ["O", "4c", 0.126, 0.7954, 0.2796], ["O", "4c", 0.189, 0.4469, 0.2357], ["O", "4c", 0.2271, 0.6457, 0.7896]], "relaxed_in": "r²SCAN", "starting_structure": "a calculated one from the Open Quantum Materials Database"}, "ground_state": {"method": "r²SCAN", "program": "dft", "energy_above_hull_meV_per_atom": 44, "magnetic_order": "ferromagnetic", "kind_of_order_is_decided_in_this_method": false}, "notes_on_the_results": {"notes": ["The conductivity would be 24% higher without four-phonon scattering, and unchanged in the relaxation-time approximation.", "Our own correction for the longest sound waves, which phono3py's mesh samples poorly, gives 9% of the conductivity.", "The grains' walls are taken to scatter every phonon. The conductivity in grains includes 0.71 W/(m K) of tunnelling, which was calculated again with the walls' scattering added to the modes' widths. The values by axis within one grain include tunnelling.", "Tunnelling isn't calculated again for the mean values without four-phonon scattering and with one isotope of each element, but is held at 0.71 W/(m K).", "By the fitted force constants, the lowest optical mode at Γ is 100 cm⁻¹, moving the atoms mostly along c, with 79% of its kinetic energy on Ca and 11% on Nb; and the lowest mode of the waves that double the cell, at q = (1/2, 1/2, 0), is 71 cm⁻¹, with 36% of its kinetic energy on O (13% on O2 and 12% on O4), 36% on Nb, 14% on Ca and 14% on Si. A mode can be low because its atoms are heavy, so these shares needn't show which atom is held most loosely.", "At 600 K its phonons are strongly damped. Heat then also shifts their frequencies, which is left out, and can change the value by a third or more.", "A separate calculation of its harmonic spectrum, by frozen waves, found no imaginary mode at its own wavevectors.", "The remaining notes are on the crystal's structure and ground state.", "The magnetic order is undecided, since the lowest states are too close to rank with confidence.", "The gap depends on the order: in r²SCAN and on the same k-points, another state, with opposed spins and no net moment, has a gap that is 0.15 eV wider.", "Without a U, the gap in r²SCAN of a compound with moments on an open d shell can be several times too narrow."]}, "run_times": {"this_property": ["Drawing of randomly displaced supercells: 2 s on 4 vCPUs (Intel Xeon).", "r²SCAN single point, 146 runs (spin-polarised): from 6 s (33 atoms, 12 k-points) to 1.8 min (55 atoms, 36 k-points) on 16 vCPUs, summing to 45 min.", "PBEsol+U single point, 5 runs (11 atoms, spin-polarised): from 9 s (48 k-points, light settings) to 49 s (324 k-points) on 4 vCPUs (Intel Xeon), summing to 97 s.", "PBEsol+U search for the lowest filling of the orbitals, 2 runs (11 atoms, 24 k-points, spin-polarised, light settings): 11 to 44 s each on 4 vCPUs (Intel Xeon).", "PBEsol+U relaxation (11 atoms, 75 k-points, spin-polarised, 6 steps): 30 s on 4 vCPUs (Intel Xeon).", "PBEsol+U single point with band energies, 3 runs (11 atoms, 324 k-points, spin-polarised): from 10 s (bands at 115 k-points) to 18 s (bands at 32 k-points) on 16 vCPUs, summing to 42 s.", "PBEsol+U DFPT permittivity and Born charges with their ground state (11 atoms, 120 k-points, further k-points of its own for the field's response, spin-polarised): 33 s on 16 vCPUs (Intel Xeon).", "phono3py and FourPhonon, phonon Boltzmann transport with three-phonon scattering and randomly sampled four-phonon processes, after a fit of force constants to given forces (11 atoms, 770 three-phonon q-points): 7.0 min on 16 vCPUs (AMD EPYC).", "Together these used 14 vCPU-hours."]}}